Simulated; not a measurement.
{"formula": "Mg6MnGa2", "space_group": "Cm", "property": "magnetic ground state among collinear orders", "method": {"name": "r²SCAN", "program": "dft", "known_error": "On metals of V to Ni other than oxides and halides in our tests, it told rightly whether a magnet has a net moment or is an antiferromagnet in 82 of 96, made strong magnets' net moments 14% too large on average, and gave moments to 13 of 22 that have no magnetic order. Its competing phases and elements may have used any of our builds. Put on one zero, their energies agreed within 0.13 meV per atom in nine of ten, but about one magnetic run in fifty ended in another state."}, "notes": ["The moments are spins alone, and a site's is that within a sphere whose radius is about 0.4 of its atom's shortest bond.", "A label such as Mg5 counts that element's sites, in the structure's order.", "The crystal's structure is within 0.1 Å of space group Imm2.", "Plain r²SCAN's moments in the antiferromagnetic metals that we tested were about right where the measured ones are large, but 1 to 2 μB too high where those are about 2 μB or less. Plain r²SCAN also gives moments, small or large, to many metals that have no magnetic order."], "caution": "Some of these results are doubtful; see the notes after them.", "structure": {"cell": {"a": 10.22, "b": 13.947, "c": 6.245, "beta": 127.42}, "sites": [["Mg", "2a", 0, 0, 0], ["Mg", "2a", 0.0007, 0, 0.4993], ["Mg", "2a", 0.3293, 0, 0.5794], ["Mg", "2a", 0.3516, 0, 0.1008], ["Mg", "4b", 0.2742, 0.3599, 0.523], ["Mg", "4b", 0.2844, 0.3477, 0.0324], ["Mg", "4b", 0.4478, 0.1842, 0.4499], ["Mg", "4b", 0.4491, 0.1841, 0.9446], ["Mn", "2a", 0.6315, 0, 0.6599], ["Mn", "2a", 0.633, 0, 0.1017], ["Ga", "4b", 0.1317, 0.1642, 0.8804], ["Ga", "4b", 0.1338, 0.1694, 0.3841]], "relaxed_in": "r²SCAN", "starting_structure": "a calculated one from the Alexandria database"}, "values": {"magnetic_order": "antiferromagnetic", "kind_of_order_is_decided_in_this_method": true, "net_moment_μB_per_formula_unit": 0.0, "site_moments_μB": {"Mg5": [0.05, -0.05], "Mg4": [0.05, -0.05], "Mn1": [3.89, -3.89], "Mn2": [3.88, -3.88]}, "list_of_orders": [{"order": "spins opposed in all of the Mn–Mn pairs at 3.15 Å and 1/3 at 8.07 Å", "energy_meV_per_magnetic_atom": -40}, {"order": "spins opposed in all of the Mn–Mn pairs at 3.15 Å and 2/3 at 8.07 Å", "energy_meV_per_magnetic_atom": -37}, {"order": "spins opposed in all of the Mn–Mn pairs at 3.15 Å and none at 8.07 Å", "energy_meV_per_magnetic_atom": -37}, {"order": "the ground state's order (spins opposed in half of the Mn–Mn pairs at 3.15 Å and 2/3 at 8.07 Å)", "energy_meV_per_magnetic_atom": -32}, {"order": "parallel spins", "energy_meV_per_magnetic_atom": 0}]}, "ground_state": {"method": "r²SCAN", "program": "dft", "energy_above_hull_meV_per_atom": 85}, "notes_on_the_results": {"notes": ["By their coarse meshes of k-points, the list's energies can be several meV off.", "The crystal's relaxation began in space group P-62m with 9 atoms in the primitive cell, and didn't keep that symmetry.", "Spins are opposed in all of the Mn1–Mn2 pairs at 2.75 Å and in none at 3.49 Å.", "This is the lowest state found from seven collinear starts. The list's distances and energies, per Mn, are from rougher runs with fewer k-points, on the structure relaxed from parallel spins. With the two compared states relaxed and with the full k-points, this state lies 55 meV per Mn below parallel spins. The order that is lowest in the list was relaxed too, and ended clearly higher. The list leaves out further states, from −25 up."]}}